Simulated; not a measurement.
{"formula": "C18H16Cl2", "space_group": "P-1", "property": "effective masses", "method": {"name": "r²SCAN+rVV10 without spin–orbit coupling or phonons, as the bare bands' conductivity masses, averaged over each edge's carriers at 300 K", "program": "The DFT code and BoltzTraP2 26.3.1"}, "notes": ["A carrier's mass is the harmonic mean over directions.", "The distance to the next band is the least at one k-point, among the states within 0.1 eV of the edge.", "Coordinates of k are in the reciprocal axes of the conventional cell.", "The remaining notes are on the crystal's structure and ground state.", "In a crystal of molecules, the gap in r²SCAN+rVV10 was typically 35 to 45% narrower than by G₀W₀ in our tests."], "structure": {"cell": {"a": 5.59, "b": 8.131, "c": 8.251, "alpha": 69.98, "beta": 81.96, "gamma": 83.56}, "sites": [["C", "2i", 0.0774, 0.2381, 0.3428], ["C", "2i", 0.0751, 0.4165, 0.3166], ["C", "2i", 0.0932, 0.2725, 0.8059], ["C", "2i", 0.1058, 0.467, 0.769], ["C", "2i", 0.104, 0.8261, 0.7136], ["C", "2i", 0.2864, 0.5323, 0.8256], ["C", "2i", 0.2865, 0.711, 0.7972], ["C", "2i", 0.3281, 0.1661, 0.8321], ["C", "2i", 0.3882, 0.0523, 0.9847], ["H", "2i", 0.0311, 0.7794, 0.0764], ["H", "2i", 0.0138, 0.2547, 0.6994], ["H", "2i", 0.1039, 0.9655, 0.6914], ["H", "2i", 0.2158, 0.4658, 0.3624], ["H", "2i", 0.2211, 0.1494, 0.4073], ["H", "2i", 0.2518, 0.041, 0.0948], ["H", "2i", 0.4288, 0.4431, 0.8916], ["H", "2i", 0.4296, 0.7607, 0.84], ["Cl", "2i", 0.4699, 0.7999, 0.3562]], "relaxed_in": "r²SCAN+rVV10", "starting_structure": "a measured one from the Crystallography Open Database"}, "values": {"electron_mass_mₑ": 4.2, "electron_masses_by_direction_mₑ": {"at 8° from a": 2.1, "at 9° from [01−1]": 5.2, "at 12° from [011]": 19}, "electron_density_of_states_mass_mₑ": 4.8, "effective_density_of_conduction_states_at_300_K_per_cm3": 2.6e+20, "conduction_bottom_at": "zone-boundary point k = (0.5, 0, 0.5)", "distance_to_the_next_conduction_band_eV": 0.84, "hole_mass_mₑ": 9.8, "hole_masses_by_direction_mₑ": {"along a": 5.3, "at 9° from b": 12, "at 5° from the normal to the ab plane": 28}, "hole_density_of_states_mass_mₑ": 9.0, "effective_density_of_valence_states_at_300_K_per_cm3": 6.8e+20, "valence_top_at": "zone-boundary point k = (0, 0.5, 0.5)", "distance_to_the_next_valence_band_eV": 0.34}, "ground_state": {"method": "r²SCAN+rVV10", "program": "dft", "energy_above_hull_meV_per_atom": 159, "magnetic_order": "none"}, "notes_on_the_results": {"on_the_method": {"known_error": "We have no test on crystals of molecules or on bands as narrow as its electrons' and holes', whose masses depend strongly on the functional, and whose real carriers often hop as small polarons."}}, "run_times": {"this_property": ["r²SCAN+rVV10 single point with band energies, 5 runs (36 atoms, 36 k-points): from 6 s (bands at 1 k-point) to 34 s (bands at 91 k-points) on 16 vCPUs, summing to 93 s.", "BoltzTraP2, band interpolation and Boltzmann transport (36 atoms, 3 bands, 352 irreducible k-points): 3 s on 4 vCPUs (AMD EPYC).", "Together these used 25 vCPU-minutes."]}}